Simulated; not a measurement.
{"formula": "TaCuZnGa", "space_group": "Pmmm", "property": "Bader charges", "method": {"name": "r²SCAN, with Bader's analysis of the density", "program": "our DFT code", "known_error": "In our tests on over 100 crystals, our DFT code's and VASP's mean charges of an element differed by 0.01 e in the median, and by about 0.3 e at most, in perchlorates, where our DFT code's match a calculation with all the electrons."}, "notes": ["A Bader charge is not an oxidation state: in a salt it's usually smaller, and in an alloy it also counts how the atoms share the space.", "Our own script averages the atoms' charges, and gives any maximum of the density on a bond between two like atoms of a non-metal or metalloid to those atoms.", "Electrons between the atoms, as in an electride, count as an atom's unless the density has a maximum there.", "The values leave out spin–orbit coupling."], "structure": {"cell": {"a": 3.794, "b": 3.824, "c": 3.968}, "sites": [["Ta", "1a", 0, 0, 0], ["Cu", "1g", 0, 0.5, 0.5], ["Zn", "1d", 0.5, 0, 0.5], ["Ga", "1f", 0.5, 0.5, 0]], "relaxed_in": "r²SCAN", "starting_structure": "a calculated one from the Alexandria database"}, "values": {"mean_charges_e": {"Ta": 0.93, "Cu": -0.42, "Zn": -0.17, "Ga": -0.35}, "mean_basin_volumes_Å3": {"Ta": 15.2, "Cu": 13.7, "Zn": 13.5, "Ga": 15.1}}, "ground_state": {"method": "r²SCAN", "program": "our DFT code", "energy_above_hull_meV_per_atom": 84, "magnetic_order": "none"}, "run_times": {"this_property": ["Our DFT code, r²SCAN single point with Bader charges (4 atoms, 3,718 k-points): 77 s on 4 vCPUs (Intel Xeon)."]}}